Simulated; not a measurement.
{"formula": "K3Cu2MgCl9", "space_group": "P-3m1", "property": "effective masses", "method": {"name": "r²SCAN without spin–orbit coupling or phonons, as the bare bands' conductivity masses, averaged over each edge's carriers at 300 K", "program": "The DFT code and BoltzTraP2 26.3.1", "known_error": "We have no test on magnets, whose masses depend strongly on the functional."}, "notes": ["A carrier's mass is the harmonic mean over directions.", "The distance to the next band is the least at one k-point, among the states within 0.1 eV of the edge.", "The masses are averaged over magnetic domains.", "The moments are held in their order, which a real crystal may have lost at 300 K. Another order, even of nearly the same energy, can halve or double a heavy mass.", "The remaining notes are on the crystal's structure and ground state.", "r²SCAN can choose the wrong magnetic order, or give one to a crystal that really has none."], "caution": "Some of these results are doubtful; see the notes after them.", "structure": {"cell": {"a": 6.887, "c": 8.447}, "sites": [["K", "1a", 0, 0, 0], ["K", "2d", "1/3", "2/3", 0.3359], ["Cu", "2d", "1/3", "2/3", 0.8398], ["Mg", "1b", 0, 0, 0.5], ["Cl", "3e", 0.5, 0, 0], ["Cl", "6i", 0.1687, 0.8313, 0.6715]], "relaxed_in": "r²SCAN", "starting_structure": "a calculated one from the Alexandria database"}, "values": {"electron_mass_mₑ": 0.98, "electron_masses_by_direction_mₑ": {"in the ab plane": 0.87, "along c": 1.3}, "electron_density_of_states_mass_mₑ": 1.3, "effective_density_of_conduction_states_at_300_K_per_cm3": 3.7e+19, "distance_to_the_next_conduction_band_of_its_spin_eV": 0.0, "hole_mass_mₑ": 1.5, "hole_masses_by_direction_mₑ": {"in the ab plane": 1.6, "along c": 1.4}, "hole_density_of_states_mass_mₑ": 2.2, "effective_density_of_valence_states_at_300_K_per_cm3": 8.4e+19, "distance_to_the_next_valence_band_of_its_spin_eV": 0.1}, "ground_state": {"method": "r²SCAN", "program": "dft", "energy_above_hull_meV_per_atom": 49, "magnetic_order": "antiferromagnetic", "kind_of_order_is_decided_in_this_method": false}, "notes_on_the_results": {"notes": ["The gap of these bands, 0.21 eV, is well under HSE06's, 1.07, but HSE06 can overstate the gaps of such compounds, so either may be the nearer.", "The magnetic cell is twice as large as the crystal's primitive cell. That folds the bands, so the next band can be the same one, brought from another wavevector.", "The remaining notes are on the crystal's structure and ground state.", "The magnetic order is undecided, since the states that were compared may fill their orbitals differently.", "In its magnetic order, a distortion strains the crystal by up to 1.1% and shifts atoms by up to 0.06 Å, which is averaged out in the structure that is given.", "Without a U, the gap in r²SCAN of a compound with moments on an open d shell can be several times too narrow."]}, "run_times": {"this_property": ["r²SCAN single point with band energies, 9 runs (30 atoms, 72 k-points, spin-polarised): from 61 s (bands at 1 k-point) to 3.8 min (bands at 160 k-points) on 16 vCPUs (Intel Xeon), summing to 23 min.", "BoltzTraP2, band interpolation and Boltzmann transport (30 atoms, 10 bands, 548 irreducible k-points): 11 s on 4 vCPUs (AMD EPYC).", "Together these used 6.3 vCPU-hours."]}}